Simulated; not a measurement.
{"material": "amorphous SiO₂/largely crystalline HfO₂ with an oxide layer of 50% In and 50% Sn", "family": "dipole layers between amorphous silica and largely crystalline hafnia", "design": {"dopant": "Sn", "codopant": "In", "share": 50}, "added_cations_1e14_per_cm2": {"In": 3.63, "Sn": 3.63}, "method": "Learned potentials made this structure. NEP89 quenched the two films, and PET-MAD relaxed them, and then, with every mass set to 25 u, melted the middle of the stack at 5000 K, held it at 3200 K for 4.5 ps, cooled it to 1400 K in 9 ps and then to 100 K, and relaxed it. r²SCAN at 500 eV (PAW, Γ point, dipole correction) then relaxed it for up to 12 steps, towards 0.12 eV/Å. Atoms tagged 0 stayed where the potentials put them, and those tagged 2 moved as one body. The undoped stacks' and crystalline oxides' values were calculated beforehand in the DFT code, with the same PAW files. A threshold shift is the vacuum step of a blank, which is the same stack with a layer of HfO₂, less this stack's.", "check_against_measurements": "This method missed its check: for six elements, differences between mean shifts were 0.32 V off, where 0.25 was allowed and predicting no change gives 0.44. That supports a large change's direction, and not its size. The other quantities are unchecked. No measured shift was compared for In. No measured shift was compared for Sn.", "limits": "There is no silicon channel, gate metal or fixed charge, and the layer was put at the interface by hand. The potentials have no explicit long-range electrostatics. PET-MAD's energies favour large dipoles more than r²SCAN's do, so it probably exaggerates differences between layers. The slab's free faces can set its gap. The melt's height is fixed by an assumed volume for each oxide, which the added thickness mostly repeats.", "note": "This is one small glass. Its step scatters from glass to glass by 0.6 to 1.2 V, depending on the layer, so only the mean of many is a prediction. A state's shares are as the DFT code divides it among the atoms, and another division would give other shares.", "zero_of_the_shifts": "The blank only adds HfO₂ to HfO₂, which should shift nothing, yet its vacuum step lies 0.26 ± 0.05 V from that of the stack with no layer, for an unknown cause. So the zero of these shifts is unsure by about that much, and those from the blank were mostly more negative than the measured ones. This layer's mean shift is negative from the blank and positive from the stack with no layer, so the calculation doesn't show which way it moves a threshold.", "threshold_shift_of_all_cells_V": {"mean": -0.106, "standard_error": 0.069, "cells": 125, "mean_from_the_stack_with_no_layer": 0.149}, "r2SCAN": {"vacuum_step_hafnia_less_silica_eV": -0.984, "slab_gap_eV": 2.301, "highest_filled_state_shares": {"O": 0.95, "Si": 0.0, "Hf": 0.05, "In": 0.0, "Sn": 0.0}, "lowest_empty_state_shares": {"O": 0.55, "Si": 0.02, "Hf": 0.05, "In": 0.33, "Sn": 0.05}, "threshold_shift_V": 0.236, "largest_force_left_eV_per_angstrom": 0.029, "dopants": {"In": {"effective_coordination_number": 4.55, "oxygen_bond_angstrom": 2.126, "share_of_its_oxygens_on_Si": 0.13, "share_of_its_oxygens_on_Hf": 0.73}, "Sn": {"effective_coordination_number": 5.42, "oxygen_bond_angstrom": 2.039, "share_of_its_oxygens_on_Si": 0.26, "share_of_its_oxygens_on_Hf": 0.63}}, "Si_O_Si_bridges": 42, "oxygens_on_one_Si": 12, "O_O_bonds": 0}, "structure_from_the_learned_potentials": {"cell_angstrom": [10.5, 10.5, 29.0], "elements": "O Si Si O Si Si O O O O O O O O Si Si O Si O O Si O Si O O O O O O O O O Si Si Si Si O Si O O O O O O O O O Si Si Si O O Si O Si Si Si O O Si O Si O O O O O O O O Si O O O O Hf O Hf Hf O O Hf O O Hf O O O O O O O O O Hf O O O O Hf Hf O Hf Hf Hf O O Hf O Hf O O Hf Hf Hf O Hf O Hf Hf O Hf O O O O O O O O O O O O Hf O O Hf O O Hf Hf O O O O O O O In O O O Sn O O Sn O O Sn O In In O In Sn", "tags": "0011110101001001111010101000011110000011100111111000010001011110000010012121122121112112222211121212122112222122222112121111111221211112222112121111111111111111111111", "positions_angstrom": [[3.792, 8.636, 7.71], [7.759, 6.128, 5.977], [10.047, 1.222, 9.56], [5.02, 9.913, 12.441], [0.321, 8.569, 9.087], [1.622, 6.542, 11.124], [2.529, 9.743, 5.781], [3.959, 5.046, 9.863], [0.84, 8.974, 7.584], [9.642, 7.419, 8.99], [9.82, 1.981, 8.112], [0.315, 0.647, 6.092], [0.665, 6.629, 12.416], [5.934, 2.507, 5.686], [5.158, 8.145, 8.451], [2.823, 4.087, 16.148], [7.422, 3.915, 12.025], [3.132, 1.519, 9.023], [2.402, 3.097, 11.821], [5.305, 6.587, 8.069], [3.164, 1.665, 12.05], [7.894, 6.068, 7.588], [4.571, 5.696, 11.203], [7.062, 10.428, 5.64], [6.496, 3.25, 9.633], [6.581, 5.103, 5.528], [7.075, 1.338, 7.838], [5.059, 8.904, 5.403], [7.426, 7.683, 5.568], [5.14, 8.339, 10.098], [3.258, 6.679, 11.623], [7.334, 9.226, 11.301], [7.189, 4.445, 10.513], [0.003, 4.905, 6.116], [1.467, 10.311, 6.865], [2.9, 5.617, 5.91], [6.392, 8.9, 7.708], [5.436, 4.038, 5.994], [4.552, 4.991, 12.681], [5.745, 7.523, 12.719], [6.198, 0.785, 10.325], [0.161, 3.307, 5.962], [8.515, 2.015, 5.79], [6.143, 5.719, 10.714], [2.337, 0.71, 13.084], [1.398, 7.789, 10.077], [2.57, 3.044, 9.161], [7.5, 0.374, 11.209], [6.094, 1.761, 9.051], [7.073, 1.446, 6.22], [10.377, 5.223, 7.714], [4.625, 1.343, 8.418], [3.629, 8.592, 6.074], [8.566, 5.001, 9.818], [6.535, 8.962, 6.069], [9.963, 1.967, 6.492], [4.356, 5.309, 8.333], [1.302, 5.059, 10.466], [9.2, 5.596, 5.394], [1.62, 3.453, 10.433], [3.172, 0.951, 10.563], [5.775, 8.772, 11.583], [0.027, 10.121, 9.617], [1.372, 5.433, 5.442], [4.016, 4.548, 5.323], [2.956, 5.472, 7.535], [5.168, 4.098, 7.609], [2.117, 0.875, 7.939], [8.687, 1.074, 10.391], [3.246, 7.139, 5.502], [9.157, 5.873, 8.567], [6.831, 9.934, 15.159], [4.323, 7.418, 23.677], [7.503, 0.924, 12.71], [0.825, 10.232, 23.632], [4.048, 6.794, 14.054], [4.399, 6.343, 20.067], [0.825, 3.612, 22.142], [4.325, 8.864, 22.155], [10.016, 2.894, 18.598], [6.077, 5.027, 21.661], [2.699, 5.18, 19.587], [4.971, 7.895, 15.446], [6.107, 8.804, 18.031], [4.324, 3.611, 22.145], [6.384, 2.461, 14.736], [2.219, 1.458, 18.221], [6.077, 10.277, 21.671], [0.824, 4.977, 23.618], [7.822, 10.231, 23.632], [7.827, 4.978, 23.618], [2.575, 5.026, 21.662], [7.794, 3.776, 20.003], [10.01, 6.749, 18.554], [2.805, 10.416, 19.478], [7.822, 2.174, 23.673], [5.534, 0.863, 17.543], [7.822, 7.418, 23.676], [3.849, 2.841, 16.081], [6.074, 6.274, 23.248], [8.096, 7.877, 18.381], [4.322, 2.172, 23.676], [0.825, 8.865, 22.158], [4.33, 7.601, 18.526], [0.595, 2.076, 17.091], [2.575, 2.497, 21.86], [9.575, 7.751, 21.866], [7.824, 8.865, 22.156], [9.573, 10.277, 21.676], [4.303, 2.471, 18.096], [6.074, 7.75, 21.865], [2.574, 10.278, 21.673], [9.574, 6.272, 23.248], [9.573, 1.03, 23.257], [2.574, 6.273, 23.248], [0.803, 0.485, 15.699], [9.467, 4.876, 19.371], [0.824, 2.174, 23.672], [6.162, 10.404, 19.549], [6.074, 1.026, 23.254], [1.276, 3.572, 16.009], [0.793, 8.139, 17.948], [7.704, 6.212, 19.455], [4.633, 2.108, 12.691], [0.877, 4.488, 19.98], [5.473, 6.071, 17.85], [4.413, 1.135, 19.737], [9.573, 2.498, 21.862], [4.328, 10.23, 23.629], [3.171, 5.402, 15.224], [4.325, 4.977, 23.618], [6.104, 3.505, 17.977], [9.487, 9.156, 17.598], [4.314, 9.037, 20.019], [6.044, 5.015, 19.57], [9.575, 5.026, 21.66], [6.072, 2.498, 21.861], [7.823, 3.613, 22.143], [2.575, 7.752, 21.865], [4.273, 3.775, 19.919], [2.328, 10.117, 14.686], [2.574, 1.028, 23.255], [7.628, 8.966, 20.017], [0.824, 7.418, 23.676], [3.385, 9.336, 17.62], [1.069, 8.32, 15.948], [9.069, 1.525, 16.599], [0.409, 2.352, 10.365], [4.18, 0.192, 15.03], [0.469, 7.577, 14.143], [7.618, 1.103, 19.281], [2.989, 4.291, 17.792], [1.178, 9.215, 19.605], [6.022, 3.822, 13.412], [2.406, 6.866, 18.427], [8.504, 4.42, 17.406], [5.821, 0.758, 13.763], [9.13, 8.571, 14.292], [6.261, 5.526, 14.576], [5.19, 9.735, 16.462], [2.614, 8.227, 13.905], [6.858, 5.25, 16.52], [7.095, 7.805, 14.535], [7.735, 7.192, 16.448], [9.175, 10.126, 15.751], [8.026, 2.539, 18.075]]}, "structure_after_r2SCAN": {"cell_angstrom": [10.5, 10.5, 29.0], "elements": "O Si Si O Si Si O O O O O O O O Si Si O Si O O Si O Si O O O O O O O O O Si Si Si Si O Si O O O O O O O O O Si Si Si O O Si O Si Si Si O O Si O Si O O O O O O O O Si O O O O Hf O Hf Hf O O Hf O O Hf O O O O O O O O O Hf O O O O Hf Hf O Hf Hf Hf O O Hf O Hf O O Hf Hf Hf O Hf O Hf Hf O Hf O O O O O O O O O O O O Hf O O Hf O O Hf Hf O O O O O O O In O O O Sn O O Sn O O Sn O In In O In Sn", "tags": "0011110101001001111010101000011110000011100111111000010001011110000010012121122121112112222211121212122112222122222112121111111221211112222112121111111111111111111111", "positions_angstrom": [[3.792, 8.636, 7.71], [7.759, 6.128, 5.977], [10.069, 1.213, 9.546], [5.064, 9.899, 12.364], [0.328, 8.564, 9.079], [1.659, 6.515, 11.036], [2.529, 9.743, 5.781], [3.985, 4.966, 9.842], [0.84, 8.974, 7.584], [9.644, 7.416, 8.998], [9.82, 1.981, 8.112], [0.315, 0.647, 6.092], [0.701, 6.538, 12.32], [5.934, 2.507, 5.686], [5.158, 8.145, 8.451], [2.832, 4.072, 15.89], [7.426, 3.892, 11.99], [3.135, 1.512, 9.012], [2.405, 3.094, 11.79], [5.305, 6.587, 8.069], [3.152, 1.655, 12.017], [7.894, 6.068, 7.588], [4.593, 5.664, 11.146], [7.062, 10.428, 5.64], [6.499, 3.242, 9.612], [6.581, 5.103, 5.528], [7.075, 1.338, 7.838], [5.059, 8.904, 5.403], [7.426, 7.683, 5.568], [5.126, 8.339, 10.07], [3.294, 6.672, 11.519], [7.364, 9.194, 11.207], [7.205, 4.428, 10.485], [0.003, 4.905, 6.116], [1.467, 10.311, 6.865], [2.9, 5.617, 5.91], [6.392, 8.9, 7.708], [5.436, 4.038, 5.994], [4.523, 4.946, 12.599], [5.78, 7.497, 12.608], [6.208, 0.774, 10.305], [0.161, 3.307, 5.962], [8.515, 2.015, 5.79], [6.162, 5.705, 10.664], [2.34, 0.683, 13.027], [1.429, 7.784, 10.028], [2.572, 3.031, 9.131], [7.53, 0.34, 11.146], [6.092, 1.758, 9.043], [7.073, 1.446, 6.22], [10.377, 5.223, 7.714], [4.625, 1.343, 8.418], [3.629, 8.592, 6.074], [8.586, 4.986, 9.809], [6.535, 8.962, 6.069], [9.963, 1.967, 6.492], [4.356, 5.309, 8.333], [1.334, 5.046, 10.371], [9.2, 5.596, 5.394], [1.629, 3.441, 10.399], [3.161, 0.935, 10.538], [5.806, 8.76, 11.512], [0.048, 10.112, 9.62], [1.372, 5.433, 5.442], [4.016, 4.548, 5.323], [2.956, 5.472, 7.535], [5.168, 4.098, 7.609], [2.117, 0.875, 7.939], [8.693, 1.063, 10.335], [3.246, 7.139, 5.502], [9.157, 5.873, 8.567], [6.876, 9.894, 14.983], [4.383, 7.396, 23.383], [7.566, 0.869, 12.651], [0.886, 10.21, 23.338], [4.054, 6.794, 13.907], [4.453, 6.335, 19.787], [0.885, 3.59, 21.848], [4.386, 8.842, 21.861], [10.071, 2.853, 18.357], [6.137, 5.005, 21.366], [2.749, 5.164, 19.304], [4.986, 7.872, 15.298], [6.164, 8.768, 17.788], [4.384, 3.589, 21.85], [6.459, 2.432, 14.626], [2.285, 1.442, 17.92], [6.137, 10.255, 21.376], [0.884, 4.956, 23.323], [7.883, 10.209, 23.337], [7.887, 4.956, 23.323], [2.635, 5.004, 21.367], [7.846, 3.755, 19.711], [10.066, 6.734, 18.302], [2.858, 10.415, 19.214], [7.882, 2.152, 23.379], [5.597, 0.846, 17.296], [7.882, 7.396, 23.381], [3.912, 2.879, 15.772], [6.134, 6.252, 22.953], [8.151, 7.858, 18.122], [4.383, 2.15, 23.381], [0.885, 8.843, 21.863], [4.368, 7.566, 18.242], [0.63, 2.06, 16.842], [2.636, 2.475, 21.566], [9.635, 7.729, 21.571], [7.885, 8.843, 21.862], [9.634, 10.256, 21.381], [4.353, 2.462, 17.816], [6.134, 7.729, 21.57], [2.634, 10.256, 21.378], [9.634, 6.25, 22.953], [9.633, 1.008, 22.962], [2.634, 6.251, 22.953], [0.797, 0.464, 15.508], [9.532, 4.862, 19.096], [0.885, 2.152, 23.378], [6.223, 10.394, 19.283], [6.134, 1.004, 22.96], [1.295, 3.543, 15.743], [0.836, 8.133, 17.716], [7.753, 6.189, 19.171], [4.645, 2.097, 12.608], [0.938, 4.466, 19.686], [5.505, 6.029, 17.574], [4.458, 1.132, 19.456], [9.634, 2.477, 21.567], [4.389, 10.208, 23.335], [3.116, 5.439, 15.036], [4.386, 4.955, 23.323], [6.173, 3.478, 17.701], [9.538, 9.139, 17.33], [4.361, 9.028, 19.719], [6.098, 4.997, 19.295], [9.636, 5.004, 21.365], [6.133, 2.476, 21.567], [7.884, 3.591, 21.848], [2.635, 7.73, 21.571], [4.332, 3.76, 19.62], [2.367, 10.049, 14.616], [2.635, 1.006, 22.961], [7.69, 8.957, 19.733], [0.885, 7.396, 23.382], [3.4, 9.335, 17.339], [1.168, 8.355, 15.73], [9.086, 1.535, 16.342], [0.418, 2.342, 10.356], [4.218, 0.194, 14.879], [0.491, 7.574, 13.976], [7.68, 1.085, 19.028], [3.015, 4.241, 17.53], [1.229, 9.206, 19.348], [5.99, 3.785, 13.335], [2.444, 6.842, 18.154], [8.602, 4.405, 17.146], [5.858, 0.751, 13.657], [9.168, 8.569, 14.078], [6.248, 5.506, 14.405], [5.238, 9.704, 16.258], [2.649, 8.228, 13.706], [6.936, 5.212, 16.3], [7.145, 7.785, 14.332], [7.798, 7.152, 16.197], [9.178, 10.149, 15.503], [8.084, 2.526, 17.828]]}, "run_times": ["melt and quench of 2 cells with the learned potential PET-MAD, 64 runs (166 atoms): 2,500 to 6,075 s each on 4 vCPUs (AMD EPYC, Intel Xeon).", "r²SCAN relaxation, 127 runs (166 atoms): 131 to 1,155 s each on 16 vCPUs (AMD EPYC, Intel Xeon).", "HSE06 single point, 4 runs (166 atoms): 437 to 1,219 s each on 16 vCPUs (AMD EPYC, Intel Xeon)."]}